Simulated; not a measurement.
{"formula": "BaPd2Zn", "space_group": "R-3m", "property": "optical response and colour of a metal", "method": {"name": "r²SCAN", "program": "dft", "known_error": "In our tests on 21 metals, its reflectance near 633 nm missed the measured one by 4 percentage points in the median, but by 19 to 28 in copper, TiN and AuAl₂, and in an earlier test by 38 in VN."}, "notes": ["The spectrum is that of independent particles, without local fields or spin–orbit coupling. The free electrons' damping isn't calculated, but taken as 0.1 eV. The transitions between bands are smeared by 0.1 eV, and their lifetimes, which would smooth peaks and dips, are left out.", "A reflectance is a flat surface's at normal incidence, and the colour is that of its mirror reflection in daylight. They and ε are means over polarisations. The film is free-standing and has that mean ε, and the sunlight is AM1.5G. The sphere is far smaller than the wavelength, and a value for a range is a mean over photon energy. The dip is the lowest clear local minimum from 390 to 750 nm, and its place is only rough.", "The lowest plasmon is taken as the first energy at which ε₁ rises through zero with an ε₂ under 2, or under 5 if that zero is sharp. The strongest peak of energy loss can lie far higher."], "structure": {"cell": {"a": 4.447, "c": 16.392}, "sites": [["Ba", "3a", 0, 0, 0], ["Pd", "6c", 0, 0, 0.1956], ["Zn", "3b", 0, 0, 0.5]], "relaxed_in": "r²SCAN", "starting_structure": "a calculated one from the Open Quantum Materials Database"}, "values": {"unscreened_plasma_energy_of_free_electrons_eV": 4.82, "least_unscreened_plasma_energy_over_polarisations_eV": 3.23, "polarisation_of_plasmon_and_onset": "across c", "lowest_plasmon_eV": 6.32, "interband_onset_eV": null, "reflectance_percent": {"450 nm": 40, "550 nm": 44, "633 nm": 47, "650 nm": 47}, "permittivity_at_633_nm": {"ε1": -1.2, "ε2": 8.7}, "dip_in_reflectance": {"wavelength_nm": 450, "reflectance_percent": 40}, "interband_ε2": {"0.5 eV": 38, "0.75 eV": 34, "1 eV": 18, "1.25 eV": 11, "1.5 eV": 8.7, "2 eV": 8.5, "3 eV": 8.3, "5 eV": 4.1}, "plasmonic_quality_−ε1/ε2_at_633_nm": 0.14, "colour_CIELAB": {"L*": 72, "a*": 2, "b*": 4, "C*": 4}, "sunlight_absorbed_by_an_opaque_piece_percent": 44, "daylight_through_a_10_nm_film_percent": 43, "width_of_hyperbolic_range_eV": 0.0, "absorption_of_a_small_sphere_in_water_um2_per_um3": {"400 to 700 nm": 24, "700 to 1350 nm": 8.3}, "mean_interband_ε2_from_800_to_2500_nm": 21}, "ground_state": {"method": "r²SCAN", "program": "dft", "energy_above_hull_meV_per_atom": 38, "magnetic_order": "none"}, "notes_on_the_results": {"notes": ["The free electrons' plasma energy is 4.82 eV (5.4 across c and 3.2 along c). The plasmon is given for light polarised across c, where the crystal conducts best. With the transitions between bands, the lowest plasmon lies at 6.32 eV, where that polarisation's ε₁ rises through zero and ε₂, with the free electrons' part, is 1.4. By axis, the lowest plasmons are: 6.32 eV across c and none under 8 eV (a zero at 1.05 eV is too damped) along c.", "Up to 8 eV, the mean ε₂ of the transitions between bands has a local peak of 2.9 at 6.9 eV. For light polarised across c, the ε₂ of the transitions between bands is already over 1 at 0.3 eV, the lowest energy that is looked at, so no onset is given. A clear window, in which it stays under 1 just above the plasmon, is looked for only where the plasmon lies under 5 eV.", "At 633 nm, by axis, ε is −5.0 + 9.4i across c and 6.5 + 7.2i along c. Depending on the polarisation, it reflects 55% across c and 31% along c, a contrast of 25 points by the unrounded values.", "The absorption of a small sphere of it in water has no strong, clear peak between 0.5 and 5 eV, but rises to 119 μm² per μm³ by 5 eV. The sphere's plasmon needs ε₁ near −3.5 and a small ε₂.", "From 1.05 eV to 4.47 eV, ε₁ is negative for one polarisation and positive for another, and that is the widest of several such stretches. But to count as hyperbolic it has to be larger in size than ε₂ in both, and no such range is 0.05 eV wide. Within that stretch it comes nearest at 1.76 eV, where ε is −7.1 + 9.6i across c and 4.6 + 6.3i along c."]}, "run_times": {"this_property": ["r²SCAN single point with independent-particle optics (4 atoms, 700 k-points, 175-point k-mesh for the optics, 72 bands, k·p interpolation between the k-points): 46 s on 4 vCPUs (AMD EPYC)."]}}